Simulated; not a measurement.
{"formula": "Pd6AuIn", "space_group": "C2/m", "property": "band gap", "method": {"name": "HSE06, without phonons or spin–orbit coupling", "program": "dft", "known_error": "In our tests HSE06 closed several narrow gaps, of up to 0.3 eV, and an optical one of 0.75 eV. A zero can also be false where the real crystal has a lower symmetry."}, "caution": "The crystal's structure or ground state is in some doubt; see the notes after the results.", "values": {"band_gap_eV": 0.0, "band_gap_with_spin_orbit_eV": null}, "structure": {"cell": {"a": 8.911, "b": 3.983, "c": 7.926, "beta": 116.45}, "sites": [["Pd", "4i", 0.2488, 0, 0.8748], ["Pd", "4i", 0.2507, 0, 0.3738], ["Pd", "4i", 0.4984, 0, 0.7491], ["Au", "2a", 0, 0, 0], ["In", "2c", 0, 0, 0.5]], "relaxed_in": "r²SCAN", "starting_structure": "a guess, made by putting other elements into another crystal's structure, and relaxing or resizing it with learned potentials"}, "ground_state": {"method": "r²SCAN", "program": "dft", "energy_above_hull_meV_per_atom": 0, "band_gap_eV": 0.0, "band_gap_with_spin_orbit_eV": 0.0, "magnetic_order": "none"}, "notes_on_the_results": {"notes": ["HSE06 with spin–orbit coupling wasn't run, since so plain a metal would have no gap with it either.", "The remaining notes are on the crystal's structure and ground state.", "Learned potentials relaxed some other structures of this formula and put them higher, and DFT didn't calculate them, so one may still be lower."]}, "run_times": {"this_property": ["HSE06 single point with band energies (8 atoms, 144 k-points, bands at 13 k-points): 34 s on 16 vCPUs (AMD EPYC)."]}}